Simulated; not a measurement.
{"formula": "MnWO4", "space_group": "P2/c", "property": "how the gap and the moments change with volume and pressure", "method": {"name": "a calculation under pressure, starting from the crystal as relaxed in r²SCAN+U (U = 1.7 eV on Mn and 3 eV on W)", "program": "our DFT code", "run_in": "r²SCAN+U", "as_run": ["Our DFT code calculated the response to pressure, in r²SCAN+U."], "in_general": "The crystal is held at 2% less and more volume, or 1% if its gap is narrow, with its shape and atoms relaxed, in the ground state's own method and magnetic order. The gap is that method's own, and not a hybrid's. No slope counts where the two sides differ widely, as when another band edge or spin state takes over. Our DFT code or VASP gives each cell's forces, stress, moments and levels. Our DFT code relaxes the atoms, and our own scripts do so for VASP, whose stress they correct for its cutoff. They also choose the cells and take differences."}, "structure": {"cell": {"a": 4.824, "b": 5.771, "c": 5, "beta": 91.1}, "sites": [["Mn", "2e", 0, 0.1816, 0.25], ["W", "2f", 0.5, 0.6799, 0.25], ["O", "4g", 0.2483, 0.1263, 0.6048], ["O", "4g", 0.2898, 0.3969, 0.0578]], "relaxed_in": "r²SCAN+U (U = 1.7 eV on Mn and 3 eV on W)", "starting_structure": "a measured one from the Crystallography Open Database"}, "values": {"gap's_slope_with_the_logarithm_of_the_volume_in_eV": 4.92, "gap's_slope_with_pressure_in_meV_per_GPa": -35.7, "least_direct_gap's_slope_with_the_logarithm_of_the_volume_in_eV": 5.23, "growth_of_the_moments_for_1%_more_volume_in_%": 0.11, "bulk_modulus_under_hydrostatic_pressure_in_GPa": 138}, "notes_on_the_results": {"notes": ["Our DFT code calculated the response to pressure, in r²SCAN+U.", "Under pressure: with 2% less and more volume (steps of 0.02 in ln V), and the shape and atoms relaxed, in the same magnetic order, the pressure changes by +2.90 and −2.61 GPa, which is a bulk modulus of 138 GPa. Each 1% of volume changes a by 0.34%, b by 0.45% and c by 0.21%.", "The r²SCAN+U gap changes by −99 meV when squeezed and by +98 meV when stretched, so dE/d ln V is 4.92 eV and dE/dP is −35.7 meV per GPa.", "The least direct gap changes by −106 meV when squeezed and by +104 meV when stretched, so its dE/d ln V is 5.23 eV and its dE/dP is −38.0 meV per GPa.", "The integral of the spin density's size, which is 0.81 μB per atom, changes by −0.23% when squeezed and by +0.21% when stretched, so d ln m/d ln V is 0.11."]}, "run_times": {"this_calculation": ["Our DFT code, r²SCAN+U relaxation in a fixed cell, 7 runs (24 atoms, 144 k-points, spin-polarised): from 55 s (2 steps) to 6.3 min (6 steps) on 16 vCPUs, summing to 21 min.", "Our DFT code, r²SCAN+U single point with band energies, 3 runs (24 atoms, 144 k-points, spin-polarised): from 33 s to 90 s (both of those: bands at 46 k-points) on 16 vCPUs (Intel Xeon), summing to 2.6 min.", "Together these used 6.4 vCPU-hours."]}}